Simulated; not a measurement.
{"formula": "CaTiTeO6", "space_group": "P312", "property": "Bader charges", "method": {"name": "r²SCAN, with Bader's analysis of the density", "program": "our DFT code", "known_error": "In our tests on over 100 crystals, our DFT code's and VASP's mean charges of an element differed by 0.01 e in the median, and by about 0.3 e at most, in perchlorates, where our DFT code's match a calculation with all the electrons."}, "notes": ["A Bader charge is not an oxidation state: in a salt it's usually smaller, and in an alloy it also counts how the atoms share the space.", "Our own script averages the atoms' charges, and gives any maximum of the density on a bond between two like atoms of a non-metal or metalloid to those atoms.", "The values leave out spin–orbit coupling.", "The remaining notes are on the crystal's structure and ground state.", "In a wide-gap oxide of Ti, V, Nb, Ta, Mo or W, the gap in r²SCAN is typically 0 to 15% below the measured edge of absorption, by our tests."], "values": {"mean_charges_e": {"Ca": 1.69, "Ti": 2.36, "Te": 3.45, "O": -1.25}, "mean_basin_volumes_Å3": {"Ca": 12.4, "Ti": 6.8, "Te": 8.4, "O": 14.6}}, "structure": {"cell": {"a": 5.16, "c": 5.007}, "sites": [["Ca", "1a", 0, 0, 0], ["Ti", "1d", "1/3", "2/3", 0.5], ["Te", "1f", "2/3", "1/3", 0.5], ["O", "6l", 0.3758, 0.0061, 0.7131]], "relaxed_in": "r²SCAN", "starting_structure": "a calculated one, made by putting other elements into a structure from the Materials Project or the Crystallography Open Database and relaxing it with the learned potential PET-OMat"}, "ground_state": {"method": "r²SCAN", "program": "our DFT code", "energy_above_hull_meV_per_atom": 0, "magnetic_order": "none"}, "run_times": {"this_property": ["Our DFT code, r²SCAN single point with Bader charges (9 atoms, 392 k-points): 13 s on 4 vCPUs (AMD EPYC)."]}}